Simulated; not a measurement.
{"formula": "Cs2Rb3Br5", "space_group": "C2/m", "property": "point defect", "of": {"defect": "Rb vacancy", "site": ["Rb", "4i", 0.3864, 0, 0.6265]}, "method": {"name": "r²SCAN+rVV10 supercell at one k-point, searched from several starting structures in PBEsol, corrected for its size, and set against HSE06's band edges", "program": "VASP 6.6.1, with our DFT code for the band edges and the permittivity, and pydefect 0.10.1 for the correction"}, "notes": ["Charges from +3 to −1 were calculated, in a supercell of 50 atoms whose images lie 12.7 Å apart. There, at one mean-value k-point, away from Γ, VASP relaxed 18 defect structures with PBEsol, and then, with r²SCAN+rVV10, the best at each charge that the defect held. A relaxation stops, often at its first step in the second functional, once it is predicted to gain under 4 meV more in the first or 8 meV in the second, and that gain is counted. One that runs out of steps may have up to 50 meV left. The size correction (after Kumagai and Oba) uses a static permittivity of 4.7 to 5.9 by axis. Of two sites it is on the one that is lowest at a charge of −1, by 0.22 eV in PBEsol. Its other charges were started only there, and on another site its levels may differ.", "Only the nearest neighbours are listed, so longer bonds may be left out.", "The remaining notes are on the crystal's structure and ground state.", "The gap of a halide in r²SCAN+rVV10 is typically 25 to 35% too narrow, by our tests."], "caution": "Some of these results are doubtful; see the notes after them.", "structure": {"cell": {"a": 17.857, "b": 4.737, "c": 12.73, "beta": 126.7}, "sites": [["Cs", "4i", 0.17, 0, 0.7689], ["Rb", "2a", 0, 0, 0], ["Rb", "4i", 0.3864, 0, 0.6265], ["Br", "2d", 0, 0.5, 0.5], ["Br", "4i", 0.2076, 0, 0.3034], ["Br", "4i", 0.4027, 0, 0.0834]], "relaxed_in": "r²SCAN+rVV10", "starting_structure": "a calculated one from the Alexandria database"}, "values": {"stable_charges": null, "transition_levels": null, "formation_energy_with_fermi_level_at_valence_band_top_eV": null, "formation_energy_with_fermi_level_in_mid_gap_eV": null}, "ground_state": {"method": "r²SCAN+rVV10", "program": "our DFT code", "energy_above_hull_meV_per_atom": 54, "magnetic_order": "none"}, "notes_on_the_results": {"notes": ["The band edges are HSE06's, by our DFT code, 5.2 eV apart. Aligned by the mean electrostatic potential, HSE06's valence-band top lies 0.46 eV below r²SCAN+rVV10's, and its conduction-band bottom 0.27 eV above r²SCAN+rVV10's, whose gap is 4.47 eV with the supercell's settings. Unless it is said below, a deep level stays put while those edges move, so its depth changes by that edge's shift.", "The defect's levels aren't settled, since at a charge of +3 a run didn't finish or didn't settle.", "The study goes on without counting those runs of the defect, so none of the numbers below is settled. As the Fermi level rises through the gap, the defect's charge goes from +1 to −1. (+1/−1) lies 1.13 eV above the valence-band top and 4.07 eV below the conduction-band bottom. It takes more than one electron at once (negative U), and there the charge 0 lies 0.19 eV higher. A missing state could only deepen the acceptor level.", "At a charge of −1, its 5 nearest Br (at first 3.26 to 3.38 Å away) move about 0.1 Å outwards. At a charge of +1, one Br atom nearby moves 2.5 Å, into the empty site, and then has 2 Br at 2.54 to 2.62 Å.", "Formation energy, not settled: 0.24 eV with the Fermi level in mid-gap (0.59 eV at the valence-band top and −2.36 eV at the conduction-band bottom), under the conditions of growth that favour the defect most, with a chemical potential, counted from the element at 0 K, of −2.89 eV for Rb, in equilibrium with Br₂ gas at 1000 K and 1 bar and solid RbBr from the Materials Project. Under the conditions that favour it least, it costs 2.89 eV more. Where the energy is below zero, the defect would form until it had moved the Fermi level. These energies put the crystal 54 meV per atom above its competing phases of other formulas, so it is taken as level with them, which narrows the chemical potentials' range or fixes them.", "At a charge of 0 the defect can capture an electron from the conduction-band bottom, which frees 4.26 eV. Its luminescence isn't settled, since its levels aren't, so these numbers are only for information. The atoms then rearrange, by 19.4 amu^½ Å in mass-weighted distance, and give 2.17 eV to phonons, so the emission peaks at 2.09 eV. Of that relaxation, 0.35 eV is the correction for the cell's size, mostly for the ions' polarisation beyond it. The motion and its forces are only those within the cell. An atom moves by 1.5 Å or more, so that distance is too long if a like site lies nearer. By the forces that set off that motion, the phonons' mean energy is 9 meV, and so the Huang–Rhys factor is 240. That makes the band 0.33 eV wide at half its height in the cold, and 0.79 eV at 300 K. The two states' parabolas cross 0.50 eV up, which is the classical barrier to capture without light. Any error in HSE06's gap passes into these energies. This capture is at the level (0/−1), 0.94 eV above the valence-band top and 4.26 eV below the conduction-band bottom. That isn't among the levels above, since the state at a charge of 0 misses being stable by 0.19 eV where it comes nearest. In that state, with one unpaired electron and 85% of the atoms' spin on two Br, one Br atom nearby moves 1.9 Å towards the site, and then has 2 Br at 3.13 to 3.36 Å.", "At a charge of +3 at least one starting structure didn't settle, or rearranged the whole cell, and is left out."], "on_the_method": {"known_error": "This sort of defect wasn't checked systematically, but donors' levels deeper than 0.1 eV were 0.4 eV from measured ones on average, and anion vacancies' 0.6 eV; formation energies were 0.5 eV off for Schottky and Frenkel pairs, nearly all in halides, and a like calculation of neutral oxygen vacancies was 0.8 eV off."}}, "run_times": {"this_property": ["Our DFT code, r²SCAN single point, 2 runs (10 atoms): 9 s (24 k-points) and 19 s (108 k-points) on 4 vCPUs (Intel Xeon).", "Our DFT code, r²SCAN single point with band energies (10 atoms, 24 k-points, bands at 74 k-points): 11 s on 16 vCPUs (Intel Xeon).", "Our DFT code, r²SCAN single point with band energies, 2 runs (10 atoms): 12 s (24 k-points, bands at 5 k-points) and 12 s (54 k-points, bands at 4 k-points) on 4 vCPUs (Intel Xeon).", "Our DFT code, HSE06 single point (10 atoms, 24 k-points): 62 s on 16 vCPUs (Intel Xeon).", "Our DFT code, r²SCAN DFPT Γ-point phonons, permittivity and Born charges with their ground state (10 atoms, 24 k-points, further k-points of its own for the field's response): 27 s on 16 vCPUs (Intel Xeon).", "pydefect, finite-size charge corrections, 20 runs: 2 to 3 s each on 4 vCPUs (AMD EPYC), summing to 46 s.", "Its runs, timed or not, include those on the perfect crystal, and any on an element, but not those behind its hull of competing phases."]}}